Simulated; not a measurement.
{"title": "First ligand exchange, on hydroxylated α-Al₂O₃(1-102), with 4.1 terminal OH and 4.1 bridging OH per nm²: SiMe₃(NMe₂) binds at O–H and loses NMe₂ as HNMe₂", "sort": "first ligand exchange", "process": "Steps of this sort occur in an inhibitor's adsorption for area-selective deposition. These molecules and this surface are one of many combinations that were calculated for comparison, and need not be a working process.", "equation": "O–H* + SiMe₃(NMe₂) → O–SiMe₃* + HNMe₂", "notation": "A star marks what is bound to the surface. Me is methyl and NMe₂ is dimethylamido.", "surface": "hydroxylated α-Al₂O₃(1-102), with 4.1 terminal OH and 4.1 bridging OH per nm²", "molecules": ["SiMe₃(NMe₂), (dimethylamino)trimethylsilane (DMATMS)", "HNMe₂, dimethylamine"], "series": [{"series": "on several surfaces: SiMe₃(NMe₂) binds at X–H and loses NMe₂ as HNMe₂", "what_changes": "the surface", "here": "hydroxylated α-Al₂O₃(1-102), with 4.1 terminal OH and 4.1 bridging OH per nm²"}], "method": {"slab": "The slab was cut from the bulk crystal, with 3 layers of five planes, of which the lowest is held. Water was split on it, at places that were sought with the learned potential PET-MAD and ranked in r²SCAN+rVV10. Its back has the same ending, which is held too. The cell has r²SCAN+rVV10's own lattice constants. For this record DFT relaxed all but the 65 held atoms of the slab's 180 (Al₆₀H₂₀O₁₀₀), in a periodic cell of 10.80 by 11.29 Å at 87° (1.22 nm²) that is 30 Å high.", "dft": "Plane-wave PAW DFT in our DFT code, with a cutoff of 540 eV (around which the plane waves fade out), the Γ point alone, Gaussian smearing of 0.01 eV and a dipole correction. Each gas is one molecule in a box, at the same cutoff. Structures were converged on r²SCAN+rVV10's own forces, to 0.03 eV/Å unless a doubt says otherwise, by our optimiser, in which a learned potential only chooses the next point. Each energy is then a single point with a search for lower electronic states, magnetic ones included. The values in HSE06-D3(BJ), rev-vdW-DF2, RPBE and ωB97M-V are such single points on r²SCAN+rVV10's structures, and not those methods' own minima or saddles. RPBE has no dispersion term, so can put a state that dispersion binds, as it does a large adsorbed molecule, far too high.", "search": "Paths were searched with the potential PET-MAD (PET-MAD-S 1.6, learned from r²SCAN without spin), with D3(BJ) added. From 9 choices of reacting atoms it relaxed 224 poses with the bonds half made, tried to climb from 32 of them to saddles, and drove the bonds from 20 other starts, and found 22 paths, repeats included. The choices were of these sorts: at an OH bonded to one Al, with that group's own hydrogen; at an OH bonded to three Al, with that group's own hydrogen; at an OH bonded to three Al, with the proton of a neighbour, an OH bonded to one Al; at an OH bonded to one Al, with the proton of a neighbour, an OH bonded to three Al. A second learned potential made 176 further searches for saddles and relaxed 200 poses of the adsorbed gas. 4 of the lowest paths were then tried in DFT. The record gives one that runs downhill from the gas if there is one, and otherwise the lowest, preferring those without side reactions. Each saddle has a negative curvature in DFT, and was followed down on both sides. A lower path, or another reaction altogether, may exist. Any barrier between the gas and the path's start wasn't searched for in DFT.", "zero_point_terms": "They are harmonic, from the vibrations of 12 atoms at and around the reacting bonds, with all the others held. Each is for r²SCAN+rVV10's own states, and needn't suit a method whose value is between others. None is given for a value whose free molecule isn't wholly among those atoms.", "warnings": "The optimiser's points go through the program's interface for dynamics, which can warn of a trajectory's energy whenever the search jumps to an unrelated structure. A real change of electronic state at a given structure shows against its single point, and is then listed as a doubt."}, "known_errors": ["This sort of step missed our check against measurements. Against 4 measured apparent activation energies, of silanes with silica's OH and of water with Al–CH₃, with zero-point terms added, r²SCAN+rVV10 was off by 0.27 eV on average (31% of their mean size), and too low in 2. On the same structures the error was 0.26 eV (30%) in HSE06-D3(BJ), 0.28 eV (33%) in rev-vdW-DF2, 0.48 eV (56%) in RPBE. Of 5 differences over 0.3 eV between those cases, r²SCAN+rVV10 had the right sign in 3, and was off by 0.45 eV (55%) on average. One reference was measured in supercritical CO₂, and one is our slope through two measured rates. No barrier of a metal precursor, or on a nitride, was checked. As a rough test of energies, one molecule's ligand exchanges in r²SCAN+rVV10 released this share of a whole cycle's measured heat, which includes the film's condensation: 72% for Al₂O₃.", "In 97 random steps of this kind, searched with one potential, a second search with twice the tries found a path more than 0.1 eV lower, or one with no barrier, in 16, where barriers averaged 0.9 eV. Three slower ones hadn't ended, and neither search can find a mechanism that wasn't among its routes.", "On our structures, mostly of non-metals, VASP's single points repeated 133 of r²SCAN+rVV10's barriers to 0.008 eV on average (1% of their mean size), and 159 reaction energies to 0.012 eV (1%). A finer k-mesh moved such values by under 0.01 eV on average (under 1%), and by 0.17 eV at most.", "Energies are electronic ones, extrapolated to no smearing, with no zero-point, thermal or entropy terms and no spin–orbit coupling. They hold for this slab and coverage, and the slab's size wasn't varied for this case."], "doubts": ["Some of these results are doubtful; see the notes after them."], "reacting_bonds": {"site_and_mechanism": "at an OH bonded to one Al, with that group's own hydrogen", "bonds_to_form": ["H177–N195", "Si181–O172"], "bonds_to_break": ["O172–H177"], "bonds_free_to_break_or_stay": ["Si181–N195"]}, "outcome": "Two saddles were found on the path. The path's largest rise is from the path's end to the products apart.", "values": [{"quantity": "barrier", "definition": "The energy of saddle 1 less that of the path's start. It's the path's largest rise from a minimum to a later saddle. In RPBE, another of the path's saddles or minima gives a larger value, which is the one given.", "eV": {"r²SCAN+rVV10": 0.25, "HSE06-D3(BJ)": 0.28, "rev-vdW-DF2": 0.29, "RPBE": 0.78, "ωB97M-V": 0.13}, "agreement": "The slab's 4 methods with dispersion span 0.16 eV, or 64% of r²SCAN+rVV10's value.", "zero_point_term_to_add_eV": {"r²SCAN+rVV10": 0.05}}, {"quantity": "saddle's energy from the gas", "definition": "The energy of saddle 1 less that of the reactants apart. It's negative where the saddle lies below the gas's level. In RPBE, another of the path's saddles or minima gives a larger value, which is the one given.", "eV": {"r²SCAN+rVV10": -0.61, "HSE06-D3(BJ)": -0.66, "rev-vdW-DF2": -0.47, "RPBE": 0.92, "ωB97M-V": -0.69}, "agreement": "The slab's 4 methods with dispersion agree on the sign, and span 0.22 eV, or 36% of r²SCAN+rVV10's value. RPBE, without dispersion, has the opposite sign to r²SCAN+rVV10."}, {"quantity": "reverse barrier", "definition": "The energy of saddle 1 less that of the path's end. It's the largest such rise on the way back from the path's end. In RPBE, another of the path's saddles or minima gives a larger value, which is the one given.", "eV": {"r²SCAN+rVV10": 0.99, "HSE06-D3(BJ)": 1.03, "rev-vdW-DF2": 0.87, "RPBE": 0.97, "ωB97M-V": 0.96}, "agreement": "The slab's 4 methods with dispersion span 0.16 eV, or 16% of r²SCAN+rVV10's value.", "zero_point_term_to_add_eV": {"r²SCAN+rVV10": 0.0}}, {"quantity": "largest rise", "definition": "Each method's own largest rise from one state to a later one, between the reactants and the products, among the states that it calculated. In r²SCAN+rVV10 it's from the path's end to the products apart.", "eV": {"r²SCAN+rVV10": 0.59, "HSE06-D3(BJ)": 0.58, "rev-vdW-DF2": 0.46, "RPBE": 0.92, "ωB97M-V": 0.6}, "agreement": "The slab's 4 methods with dispersion span 0.14 eV, or 24% of r²SCAN+rVV10's value."}, {"quantity": "adsorption energy", "definition": "The energy of the path's start less that of the reactants apart. It's negative where the gas binds. The value includes a change of the surface's own, in which O162–H170 parted. Only places near the reacting sites were searched.", "eV": {"r²SCAN+rVV10": -0.86, "HSE06-D3(BJ)": -0.95, "rev-vdW-DF2": -0.76, "RPBE": 0.14, "ωB97M-V": -0.83}, "agreement": "The slab's 4 methods with dispersion agree on the sign, and span 0.19 eV, or 22% of r²SCAN+rVV10's value. RPBE, without dispersion, has the opposite sign to r²SCAN+rVV10."}, {"quantity": "reaction energy", "definition": "The energy of the products apart less that of the reactants apart. It's negative where the step releases energy. The surface after was relaxed from this path's end, and may not be in its lowest form.", "eV": {"r²SCAN+rVV10": -1.02, "HSE06-D3(BJ)": -1.12, "rev-vdW-DF2": -0.88, "RPBE": -0.43, "ωB97M-V": -1.05}, "agreement": "The slab's 4 methods with dispersion agree on the sign, and span 0.24 eV, or 24% of r²SCAN+rVV10's value. RPBE, without dispersion, has the same sign as r²SCAN+rVV10."}, {"quantity": "reaction energy to the lowest product found", "definition": "The same equation's energy, to the lowest product of a separate search over sites and conformers, which a learned potential proposed and DFT relaxed. No path to that product was calculated. This case's series take this value. Its route or site, before it relaxed: at an OH bonded to one Al, with that group's own hydrogen. In it O172 is bonded to Si181 and Al154; Si181 is bonded to O172, C190, C182 and C186.", "eV": {"r²SCAN+rVV10": -1.08, "HSE06-D3(BJ)": -1.19, "rev-vdW-DF2": -0.94, "RPBE": -0.48, "ωB97M-V": -1.11}, "agreement": "The slab's 4 methods with dispersion agree on the sign, and span 0.25 eV, or 23% of r²SCAN+rVV10's value. RPBE, without dispersion, has the same sign as r²SCAN+rVV10."}, {"quantity": "reaction energy before anything leaves", "definition": "The energy of the path's end less that of the reactants apart.", "eV": {"r²SCAN+rVV10": -1.6, "HSE06-D3(BJ)": -1.7, "rev-vdW-DF2": -1.35, "RPBE": -0.06, "ωB97M-V": -1.66}, "agreement": "The slab's 4 methods with dispersion agree on the sign, and span 0.35 eV, or 22% of r²SCAN+rVV10's value. RPBE, without dispersion, has the same sign as r²SCAN+rVV10."}, {"quantity": "desorption energy of what leaves", "definition": "The energy of the products apart less that of the path's end. It includes the surface's relaxation afterwards, and no barrier to it was searched for.", "eV": {"r²SCAN+rVV10": 0.59, "HSE06-D3(BJ)": 0.58, "rev-vdW-DF2": 0.46, "RPBE": -0.38, "ωB97M-V": 0.6}, "agreement": "The slab's 4 methods with dispersion agree on the sign, and span 0.14 eV, or 24% of r²SCAN+rVV10's value. RPBE, without dispersion, has the opposite sign to r²SCAN+rVV10."}], "notes": ["The first search's path had its top at -0.61 eV from the reactants apart in r²SCAN+rVV10, and a saddle at which none of the step's bonds was clearly changing. So the search was repeated from another seed. That gave a path whose saddles and end reach -0.61 eV, and whose last energy, with any further reactions, is -1.01 eV. It was less sound or not clearly better, so this record gives the first. The first's last energy is -1.02 eV.", "No rate is given, since the barrier or the vibrations that were calculated don't support one."], "states": {"about": "All of these are r²SCAN+rVV10's, unless a key names another method. An atom's number is its place in the cell, and a bonded neighbour is any atom within about 1.3 times the sum of the covalent radii, which at a saddle can be a mere contact. Energies count from the surface before the step, with any arriving gas far away. An imaginary wavenumber is from DFT's curvature along a direction that the optimiser's model gave, so its size is a lower limit. Stiff vibrations are the harmonic ones above 1300 cm⁻¹, of the atoms around the reacting bonds alone. A slab's gap and edges are those of the whole thin slab at its k-points, surface states and underside included, so they aren't the material's own. Where a molecule has no bound empty level, its LUMO is a state of its box. The dipole is the whole cell's, and is positive where its positive end is on top.", "in_order": [{"state": "the surface before the step", "is": "a minimum", "lengths_Å": {"O172–H177": 0.96}, "stiff_vibrations_per_cm": [2901, 3885], "bonded_neighbours_Å": {"O172": "H177 0.96, Al154 1.79", "H177": "O172 0.96"}, "bader_charges_e": {"O172": -1.4, "H177": 0.57}, "gap_eV": {"r²SCAN+rVV10": 5.21, "HSE06-D3(BJ)": 6.19}, "band_edges_from_the_vacuum_eV": {"r²SCAN+rVV10": {"highest_filled": -6.54, "lowest_empty": -1.32}, "HSE06-D3(BJ)": {"highest_filled": -7.36, "lowest_empty": -1.16}}, "dipole_e_Å": 0.0}, {"state": "the arriving gas", "is": "a molecule of SiC₅H₁₅N", "lengths_Å": {"Si181–N195": 1.73}, "bonded_neighbours_Å": {"Si181": "N195 1.73, C186 1.87, C182 1.87, C190 1.88", "N195": "C196 1.45, C194 1.45, Si181 1.73"}, "bader_charges_e": {"Si181": 3.02, "N195": -1.51}, "homo_lumo_gap_eV": {"r²SCAN+rVV10": 4.76, "HSE06-D3(BJ)": 5.13}}, {"state": "the path's start", "is": "a minimum", "energy_eV": -0.86, "lengths_Å": {"H177–N195": 1.55, "Si181–O172": 3.41, "O172–H177": 1.04, "Si181–N195": 1.77}, "stiff_vibrations_per_cm": [1683, 2319, 2838], "bonded_neighbours_Å": {"O172": "H170 1.01, H177 1.04, Al154 1.86", "H177": "O172 1.04", "Si181": "N195 1.77, C182 1.86, C190 1.86, C186 1.87", "N195": "C196 1.47, C194 1.47, Si181 1.77"}, "bader_charges_e": {"O172": -1.39, "H177": 0.62, "Si181": 3.0, "N195": -1.48, "sum over the atoms from the gas": 0.1}, "gap_eV": {"r²SCAN+rVV10": 4.92, "HSE06-D3(BJ)": 5.62}, "dipole_e_Å": 0.49, "other_bonds_since_the_reactants": "H170–O172 formed, and O162–H170 parted"}, {"state": "saddle 1", "is": "a saddle", "energy_eV": -0.61, "lengths_Å": {"H177–N195": 1.04, "Si181–O172": 2.66, "O172–H177": 1.85, "Si181–N195": 1.88}, "angles_deg": {"O172–H177–N195": 124, "Si181–N195–H177": 103, "H177–O172–Si181": 59, "N195–Si181–O172": 67}, "imaginary_wavenumber_per_cm": 47, "stiff_vibrations_per_cm": [1485, 3170, 3535], "bonded_neighbours_Å": {"O172": "H170 0.98, Al154 1.79", "H177": "N195 1.04", "Si181": "C190 1.85, C182 1.86, C186 1.88, N195 1.88", "N195": "H177 1.04, C194 1.48, C196 1.49, Si181 1.88"}, "bader_charges_e": {"O172": -1.44, "H177": 0.5, "Si181": 2.97, "N195": -1.35}, "gap_eV": {"r²SCAN+rVV10": 4.77, "HSE06-D3(BJ)": 5.56}, "dipole_e_Å": 0.66, "other_bonds_since_the_reactants": "H170–O172 formed, and O162–H170 parted"}, {"state": "intermediate 1", "is": "a minimum", "energy_eV": -0.71, "lengths_Å": {"H177–N195": 1.03, "Si181–O172": 1.98, "O172–H177": 2.17, "Si181–N195": 1.96}, "other_bonds_since_the_reactants": "H170–O172 formed, and O162–H170 parted"}, {"state": "saddle 2", "is": "a saddle", "energy_eV": -0.66, "lengths_Å": {"H177–N195": 1.03, "Si181–O172": 1.86, "O172–H177": 2.17, "Si181–N195": 2.06}, "angles_deg": {"O172–H177–N195": 92, "Si181–N195–H177": 106, "H177–O172–Si181": 78, "N195–Si181–O172": 76}, "imaginary_wavenumber_per_cm": 68, "stiff_vibrations_per_cm": [1326, 1349, 1514, 3066, 3245], "bonded_neighbours_Å": {"O172": "H170 1.00, Al154 1.85, Si181 1.86", "H177": "N195 1.03", "Si181": "O172 1.86, C190 1.87, C182 1.91, C186 1.92, N195 2.06", "N195": "H177 1.03, C194 1.48, C196 1.48, Si181 2.06"}, "bader_charges_e": {"O172": -1.53, "H177": 0.45, "Si181": 3.01, "N195": -1.22}, "gap_eV": {"r²SCAN+rVV10": 4.8, "HSE06-D3(BJ)": 5.55}, "dipole_e_Å": 0.15, "other_bonds_since_the_reactants": "H170–O172 formed, and O162–H170 parted"}, {"state": "the path's end", "is": "a minimum", "energy_eV": -1.6, "lengths_Å": {"H177–N195": 1.02, "Si181–O172": 1.64, "O172–H177": 3.56, "Si181–N195": 4.26}, "stiff_vibrations_per_cm": [1471, 3155, 3490], "bonded_neighbours_Å": {"O172": "Si181 1.64, Al154 1.77", "H177": "N195 1.02", "Si181": "O172 1.64, C186 1.86, C190 1.87, C182 1.88", "N195": "H177 1.02, C194 1.44, C196 1.45"}, "bader_charges_e": {"O172": -1.67, "H177": 0.39, "Si181": 3.06, "N195": -1.05}, "gap_eV": {"r²SCAN+rVV10": 3.71, "HSE06-D3(BJ)": 4.54}, "dipole_e_Å": -0.14}, {"state": "the surface after the step", "is": "a minimum", "lengths_Å": {"Si181–O172": 1.63}, "stiff_vibrations_per_cm": [3141], "bonded_neighbours_Å": {"O172": "Si181 1.63, Al154 1.77", "Si181": "O172 1.63, C186 1.86, C190 1.87, C182 1.88"}, "bader_charges_e": {"O172": -1.67, "Si181": 3.06}, "gap_eV": {"r²SCAN+rVV10": 5.15, "HSE06-D3(BJ)": 6.04}, "band_edges_from_the_vacuum_eV": {"r²SCAN+rVV10": {"highest_filled": -6.5, "lowest_empty": -1.35}, "HSE06-D3(BJ)": {"highest_filled": -7.23, "lowest_empty": -1.19}}, "dipole_e_Å": -0.03}, {"state": "the leaving gas", "is": "a molecule of C₂H₇N", "lengths_Å": {"H177–N195": 1.01}, "stiff_vibrations_per_cm": [1477, 3515], "bonded_neighbours_Å": {"H177": "N195 1.01", "N195": "H177 1.01, C194 1.45, C196 1.45"}, "bader_charges_e": {"H177": 0.34, "N195": -1.03}, "homo_lumo_gap_eV": {"r²SCAN+rVV10": 5.15, "HSE06-D3(BJ)": 5.61}}]}, "structures": {"about": "Positions in Å of the reacting groups and the atoms that hold them, with the vacuum along +z. The slab is periodic in its plane, so two bonded atoms may be printed a cell apart. The minima and saddles are r²SCAN+rVV10's.", "the path's start": "Al154 10.69 -0.22 16.87; H170 9.24 1.06 18.14; O172 9.99 0.46 18.46; H177 9.66 -0.12 19.26; Si181 9.12 0.34 21.75; C182 7.93 1.68 21.24; H183 6.89 1.35 21.33; H184 8.05 2.55 21.89; H185 8.09 2.02 20.21; C186 8.61 -0.40 23.39; H187 8.61 0.35 24.18; H188 9.28 -1.20 23.70; H189 7.60 -0.82 23.34; C190 10.87 0.98 21.84; H191 11.57 0.24 22.23; H192 10.91 1.85 22.50; H193 11.21 1.29 20.85; C194 9.94 -2.07 20.67; N195 9.08 -0.89 20.48; C196 7.76 -1.29 19.97; H197 10.93 -1.76 21.00; H198 10.04 -2.60 19.72; H199 9.52 -2.76 21.41; H200 7.15 -1.79 20.73; H201 7.90 -2.02 19.17; H202 7.21 -0.42 19.60", "saddle 1": "Al154 10.67 -0.19 16.93; H170 9.33 0.94 18.34; O172 10.06 0.32 18.54; H177 9.87 -1.40 19.16; Si181 10.44 -0.24 21.10; C182 9.36 1.28 21.17; H183 8.39 1.15 20.69; H184 9.18 1.59 22.20; H185 9.86 2.09 20.64; C186 10.47 -0.98 22.83; H187 10.81 -0.20 23.53; H188 11.17 -1.81 22.93; H189 9.49 -1.31 23.18; C190 12.19 0.05 20.58; H191 12.69 -0.84 20.19; H192 12.78 0.39 21.44; H193 12.23 0.81 19.79; C194 10.21 -3.00 20.42; N195 9.66 -1.65 20.14; C196 8.18 -1.64 20.25; H197 11.30 -2.97 20.34; H198 9.80 -3.69 19.70; H199 9.94 -3.31 21.43; H200 7.88 -1.63 21.30; H201 7.79 -2.54 19.76; H202 7.80 -0.75 19.76", "saddle 2": "Al154 10.68 -0.20 16.88; H170 9.30 1.06 18.18; O172 10.00 0.42 18.48; H177 9.89 -1.69 18.98; Si181 10.28 0.43 20.32; C182 9.62 2.22 20.29; H183 8.56 2.28 19.99; H184 9.71 2.71 21.26; H185 10.17 2.81 19.55; C186 9.88 0.13 22.18; H187 10.29 0.99 22.72; H188 10.35 -0.76 22.61; H189 8.82 0.09 22.43; C190 12.14 0.38 20.29; H191 12.57 -0.60 20.08; H192 12.53 0.70 21.26; H193 12.52 1.07 19.52; C194 10.06 -2.62 20.75; N195 9.60 -1.48 19.94; C196 8.12 -1.42 19.93; H197 11.15 -2.61 20.81; H198 9.73 -3.55 20.28; H199 9.64 -2.56 21.76; H200 7.76 -1.23 20.95; H201 7.71 -2.36 19.57; H202 7.79 -0.59 19.30", "the path's end": "Al154 10.63 -0.22 17.00; H170 8.71 1.37 17.85; O172 9.96 0.36 18.54; H177 9.50 -3.05 19.47; Si181 10.37 1.00 19.98; C182 9.89 2.82 19.95; H183 8.83 2.99 19.76; H184 10.14 3.32 20.89; H185 10.45 3.37 19.17; C186 9.43 0.13 21.33; H187 9.68 0.52 22.32; H188 9.66 -0.94 21.32; H189 8.36 0.24 21.18; C190 12.22 0.94 20.29; H191 12.62 -0.08 20.26; H192 12.45 1.35 21.27; H193 12.74 1.53 19.53; C194 11.48 -3.09 19.89; N195 10.10 -3.24 20.26; C196 9.78 -4.54 20.82; H197 11.64 -2.09 19.49; H198 11.85 -3.84 19.14; H199 12.12 -3.23 20.76; H200 10.42 -4.73 21.69; H201 9.91 -5.38 20.12; H202 8.75 -4.54 21.17"}, "notes_on_the_results": {"doubts": ["By the path's start, O162–H170 parted too. The equation doesn't show that, and the energies include it.", "At saddle 1 none of the step's own bonds is clearly forming or breaking: each is either well beyond a bond's length or little changed by the unstable mode, in which H177 moves most. So it's either a very loose saddle or that of another motion on the way, such as a group's turning. Values that rest on it are this path's, and a better path may lie lower."]}, "run_times": ["search for the step's paths with the learned potential PET-MAD and D3(BJ), 2 runs (202 atoms): 12,279 to 13,860 s each on 16 vCPUs (AMD EPYC).", "first guesses at the step's saddles with the learned potential PET-MAD and D3(BJ), 2 runs (202 atoms): 568 to 1,242 s each on 16 vCPUs (AMD EPYC, Intel Xeon).", "searches for saddles and their ends with a learned potential, and not DFT, 6 runs (202 atoms): 41 to 765 s each on one shared H100.", "turning groups about their bonds, with no energies, 2 runs: 4 s each on 4 vCPUs (AMD EPYC).", "relaxations with a learned potential, and not DFT, 3 runs (192 to 202 atoms): 40 to 50 s each on one shared H100.", "checks of the proposed structures with the learned potential PET-MAD and D3(BJ), 3 runs (202 atoms): 95 to 1,015 s each on 8 vCPUs (AMD EPYC, Intel Xeon).", "r²SCAN+rVV10 relaxation in our DFT code, with the learned potential PET-MAD choosing the steps, 15 runs (180 to 202 atoms): 43 to 194 s each on 16 vCPUs (AMD EPYC, Intel Xeon).", "r²SCAN+rVV10 single point in our DFT code, with a search for lower electronic states, 25 runs (180 to 202 atoms): 57 to 170 s each on 16 vCPUs (AMD EPYC, Intel Xeon, Intel Xeon 6975P-C).", "r²SCAN+rVV10 relaxation of a molecule in our DFT code, with the learned potential PET-MAD choosing the steps, 4 runs (10 to 22 atoms): 17 to 42 s each on 8 vCPUs (AMD EPYC, Intel Xeon).", "r²SCAN+rVV10 single point of a molecule in our DFT code, with a search for lower electronic states, 4 runs (10 to 22 atoms): 19 to 52 s each on 8 vCPUs (AMD EPYC, Intel Xeon).", "r²SCAN+rVV10 search for saddles and their ends in our DFT code, with the learned potential PET-MAD choosing the steps, 4 runs (202 atoms): 1,659 to 2,582 s each on 16 vCPUs (AMD EPYC).", "search for the lowest product with the learned potential PET-MAD and D3(BJ) (202 atoms): 686 s on 16 vCPUs (AMD EPYC).", "rev-vdW-DF2 single point in our DFT code, with a search for lower electronic states, 2 runs (180 to 192 atoms): 42 to 49 s each on 16 vCPUs (AMD EPYC).", "RPBE single point in our DFT code, with a search for lower electronic states, 2 runs (180 to 192 atoms): 37 to 68 s each on 16 vCPUs (AMD EPYC, Intel Xeon).", "HSE06-D3(BJ) single point in our DFT code, with a search for lower electronic states (192 atoms): 454 s on 16 vCPUs (AMD EPYC).", "ωB97M-V single point in our DFT code, with a search for lower electronic states (192 atoms): 604 s on 16 vCPUs (AMD EPYC).", "rev-vdW-DF2 single point of a molecule in our DFT code, with a search for lower electronic states, 3 runs (10 to 22 atoms): 16 to 30 s each on 8 vCPUs (AMD EPYC).", "RPBE single point of a molecule in our DFT code, with a search for lower electronic states, 3 runs (10 to 22 atoms): 10 to 18 s each on 8 vCPUs (AMD EPYC).", "HSE06-D3(BJ) single point of a molecule in our DFT code, with a search for lower electronic states (22 atoms): 15 s on one H200.", "ωB97M-V single point of a molecule in our DFT code, with a search for lower electronic states (22 atoms): 19 s on one H200.", "HSE06-D3(BJ) single point of a molecule in our DFT code, with a search for lower electronic states, 2 runs (10 atoms): 18 to 20 s each on 8 vCPUs (AMD EPYC).", "ωB97M-V single point of a molecule in our DFT code, with a search for lower electronic states, 2 runs (10 atoms): 58 to 130 s each on 8 vCPUs (AMD EPYC, Intel Xeon).", "HSE06-D3(BJ) single point in our DFT code, with a search for lower electronic states (180 atoms): 16 s on one H200.", "ωB97M-V single point in our DFT code, with a search for lower electronic states (180 atoms): 23 s on one H200.", "rev-vdW-DF2 single points on 5 structures in our DFT code, with a search for lower electronic states, 2 runs (202 atoms): 277 to 517 s each on 16 vCPUs (AMD EPYC, Intel Xeon).", "RPBE single points on 5 structures in our DFT code, with a search for lower electronic states, 2 runs (202 atoms): 402 to 403 s each on 16 vCPUs (AMD EPYC, Intel Xeon).", "HSE06-D3(BJ) single points on 5 structures in our DFT code, with a search for lower electronic states, 2 runs (202 atoms): 1,318 to 2,204 s each on 16 vCPUs (AMD EPYC).", "ωB97M-V single points on 5 structures in our DFT code, with a search for lower electronic states, 2 runs (202 atoms): 3,555 to 3,820 s each on 16 vCPUs (AMD EPYC, Intel Xeon).", "r²SCAN+rVV10 force constants by finite differences in our DFT code, 11 runs (180 to 202 atoms): 473 to 1,100 s each on 16 vCPUs (AMD EPYC, Intel Xeon).", "r²SCAN+rVV10 force constants by finite differences in our DFT code, 3 runs (10 to 22 atoms): 66 to 278 s each on 8 vCPUs (AMD EPYC)."]}